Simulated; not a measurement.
{"step": "Rh(CH2CHCH2)(CO)2* → Rh(CH2CHCH2)(CO)* + CO*", "covered_by": "CH2CHCH2*, 2 in the cell, or 2.0 a nm²", "face": "Rh(111)", "about": "Part of a network of reactions for the thermal atomic layer deposition of Rh on itself. The slab was cut from the crystal at rev-vdW-DF2's lattice (a = 3.811 Å), and is 6.6 Å thick, with its lowest 50% of atoms held. In rev-vdW-DF2's tests of this slab with Cl, CO and an adatom, a finer k-mesh than the energies' moved an energy of adsorption by up to 0.01 eV (0.6%), a wider cell (where the site was the same) by 0.04 eV (2.1%), and more held layers by 0.06 eV (3.0%), where the percentages are of those energies' mean size. The clean slab has no moment in rev-vdW-DF2, but r²SCAN+rVV10 has a magnetic state that is 3 meV an atom lower, which isn't used.", "method": "Plane-wave PAW DFT in our DFT code. rev-vdW-DF2 made the structures and vibrations, from starts that learned potentials proposed, and r²SCAN+rVV10, optB88-vdW and RPBE are single points on those structures. optB88-vdW is close kin to rev-vdW-DF2, so their agreement shows little. RPBE has no dispersion, so it binds large fragments too weakly, to the slab and to each other. A star marks what is adsorbed. Energies are electronic, with no zero-point energy unless they say so. PET-MAD ran with D3 dispersion. The slab is Rh64, with its lowest 32 atoms held, in a cell of 1.01 nm² by 25 Å, with a dipole correction. Its k-mesh is 2×2 shifted for structures and 3×3 shifted for energies, which are extrapolated from a Gaussian smearing of 0.2 eV. Each energy had a search for lower electronic states. rev-vdW-DF2's also tested for a magnet, and the other methods have spin only where it found one. In a bond or a structure the slab's atoms are marked (s) and the layer's (l), and z is from the slab's highest atom under the layer alone. Atoms count as bonded within 1.22 times the sum of their covalent radii plus 0.1 Å, and hollows of different stacking aren't told apart. Wavenumbers are with the slab held still, so by the reduced mass the stretch of a bond to one of its atoms is too low, by up to about half where that atom is much the lighter. The layer is held still too, so the stretch of a heavy atom's bond to one of its light atoms can be several times too low. The layer's copies are spectators, and whatever the equation names is added to them. Every structure has that same count, which stay whole on the slab but are arranged anew, and its energy is taken against the layer alone, as its own search arranged it, which needn't be the lowest way. What is added can squeeze the spectators into the rest of a small cell, which can cost more than on a wide face at this coverage. Only a metal atom that is added, bare or in a complex, may bond to spectators, and not if one of its ligands is their like. Any other bond to one counts as another species, and so as another step. Whether such a layer would form, or last at a process's temperature, isn't tested here. Each reactant and product is at its lowest found, in a cell of its own with the whole layer. But Rh(CH2CHCH2)(CO)2* was sought by landing the free molecule, so a lower form may lie behind a barrier. A path may pass through such a form, and the values still count from the given one.", "the_layer_alone_in_rev-vdW-DF2": {"copies_by_their_bonds": {"C to 1 Rh (×3)": 2}}, "search": "The learned potential PET-MAD began 18 scans and 40 guesses with the bonds half made, tried tops in 80 further arrangements of the spectators, and refined the lowest. A further search put DFT's top on the clean face among the spectators. DFT tried only the lowest few paths, and a lower one may exist. Moves between sites, of the spectators too, are taken to be faster than the step.", "known_errors": ["Against 15 barriers of small molecules on Ru, Rh, Ir and NiAl, derived from measurements (three are those of functionals that match molecular beams, one of them RPBE), the mean absolute error was 0.41 eV (46% of the mean size) in rev-vdW-DF2, 0.50 (55%) in r²SCAN+rVV10, 0.35 (39%) in optB88-vdW and 0.16 (18%) in RPBE. On average rev-vdW-DF2 put the 7 from the gas 0.56 eV (77%) too low, the 5 splittings on the surface 0.29 eV (31%) too low and the 3 recombinations 0.28 eV (22%) too high. In rev-vdW-DF2, 29 differences between them of over 0.2 eV (0.87 on average) were 58% off, and 86% had the right sign. So rev-vdW-DF2 missed our pass mark (0.2 eV and 25%, with differences under 50% off and 85% right in sign). RPBE met it. Trends between faces are barely tested. No measured case had a halogen, a precursor or a large ligand, or was on Mo or a silicide.", "In all 26 whole reactions that were checked against tabulated enthalpies (of metal halides, carbonyls and RuO₄), all four methods put the way from the gaseous precursor to the film too far uphill, by a mean 1.6 to 1.9 eV a molecule (47% to 57% of the mean size). Their spread doesn't show this error, and how it's shared among the steps is unknown.", "That check is of clean faces. Among spectators only two values were checked, water's binding among O on Ru and CO's barrier to burning among O on Rh (with 0.44 of a layer, against the measured 0.5), and the mean absolute error was 0.18 eV (20% of the mean size) in rev-vdW-DF2, 0.33 (37%) in r²SCAN+rVV10, 0.18 (21%) in optB88-vdW and 0.27 (30%) in RPBE. These are too few for a pass.", "A lower arrangement may exist. A fragment that is no step's reactant has seldom had such a start.", "Of 161 random states and tops on covered faces, a search twice as long from another seed found one lower by over 0.1 eV for 29 (18%), by 1.12 eV at most, and only a higher one for 25. It found one for 1 of the 2 that had none.", "In 14 random cases with no spin in the narrower cells, VASP's r²SCAN+rVV10 gave the saddles' heights over their two ends within 0.008 eV of this program's on average (1.0% of their mean size), and 0.04 eV at worst."], "top_above_the_reactants_eV": {"covered": {"r²SCAN+rVV10": -0.1, "optB88-vdW": -0.05, "RPBE": -0.01}, "clean": {"rev-vdW-DF2": 0.25, "r²SCAN+rVV10": 0.24, "optB88-vdW": 0.26, "RPBE": 0.22}}, "top_above_the_free_molecule_eV": {"covered": {"rev-vdW-DF2": -3.3, "r²SCAN+rVV10": -3.82, "optB88-vdW": -3.29, "RPBE": -1.23, "range": "2.59 eV, 89% of their mean size (0.53 eV without RPBE)", "signs": "agree"}, "clean": {"rev-vdW-DF2": -3.01, "r²SCAN+rVV10": -3.54, "optB88-vdW": -2.99, "RPBE": -1.41}}, "entrance": "PET-MAD pressed the molecule through the layer onto the slab and lifted it off in several ways, and DFT relaxed only the highest point of the lowest one or two, with the height of its centre held and springs that keep its bonds from stretching far, which can raise it. A point whose layer then moved by over 0.8 Å is passed over, so the easiest way in may be lower. It lay 3.1 Å from the slab, and at -0.46 eV against the free molecule in rev-vdW-DF2. So no clear barrier over the gas was seen, but the potential may hide one further in.", "rates": {"about": "By transition-state theory, at kT/h over the highest in free energy of the top and the two sides, with no tunnelling, diffusion or count of equivalent paths. Where two fragments meet, a constant is per site, and is to be multiplied by both coverages. The adsorbate's atoms vibrate harmonically on a rigid slab, with imaginary modes and those under 50 cm⁻¹ raised to that, which understates the entropy of what is loosely bound. They leave out the layer's own vibrations and the entropy of its arrangements. The products apart have no energy here, so no rise to them is counted.", "°C": [200, 300, 400], "forward": {"rev-vdW-DF2_zero_point_change_to_the_top_eV": -0.02, "rev-vdW-DF2_prefactor_over_the_top_at_300_°C_per_s": "1.7e+12", "log10_rate_constant_per_s": {"rev-vdW-DF2": [13.0, 13.1, 13.1], "r²SCAN+rVV10": [13.0, 13.1, 13.1], "optB88-vdW": [13.0, 12.9, 12.8], "RPBE": [12.6, 12.5, 12.5], "range": [0.4, 0.6, 0.6], "range_without_RPBE": [0.0, 0.2, 0.3]}}, "from_the_gas": {"about": "Of an ideal gas that is trapped at every collision, and then either leaves or takes this step, on 15 sites a nm². It assumes a free way to where the path begins, which may be a ready hole in the layer, so the real chance may be orders of magnitude lower.", "collisions_per_site_and_s_at_10_Pa": [5700.0, 5200.0, 4800.0], "log10_chance_per_collision_if_the_way_in_is_free": {"rev-vdW-DF2": [0.0, 0.0, 0.0], "r²SCAN+rVV10": [0.0, 0.0, 0.0], "optB88-vdW": [0.0, 0.0, 0.0], "RPBE": [0.0, 0.0, 0.0], "range": [0.0, 0.0, 0.0], "range_without_RPBE": [0.0, 0.0, 0.0]}}}, "in_rev-vdW-DF2": {"apart": {"Rh(CH2CHCH2)(CO)2*": "Rh to 3 Rh; C to 1 Rh (×2)"}, "along_the_path": {"top": {"eV_against_the_top_on_the_structures_mesh": 0.0, "parting_Rh1–O13_Å": 2.76, "bonded": "Rh to 3 Rh; C to 1 Rh; C to 3 Rh"}, "after": {"eV_against_the_top_on_the_structures_mesh": -0.02, "parting_Rh1–O13_Å": 3.04, "bonded": "Rh to 3 Rh; C to 1 Rh; C to 3 Rh"}}, "at_the_top": {"bonds_to_the_slab_Å": {"Rh1–Rh(s)": [2.6, 2.67, 2.71], "C10–Rh(s)": [1.95], "C12–Rh(s)": [2.04, 2.07, 2.09]}, "own_bonds_Å": {"Rh1–C2": 2.16, "Rh1–C5": 2.12, "C2–C5": 1.42, "Rh1–C7": 2.14, "C5–C7": 1.42, "Rh1–C10": 2.01, "C10–O11": 1.19, "C12–O13": 1.22}, "bader_charge_e": -0.42, "bader_charges_e": {"Rh1": 0.37, "C2": -0.13, "C5": -0.06, "C7": -0.08, "C10": 0.82, "O11": -1.12, "C12": 0.64, "O13": -1.1}, "work_function_eV": {"the_layer_alone": 4.41, "with_it": 4.47}, "wavenumbers_cm-1": "48 58 75 86 102 116 151 164 181 235 337 349 350 371 383 389 422 445 477 528 688 757 878 901 915 945 1001 1173 1204 1367 1444 1460 1580 1764 2998 3022 3070 3097 3114", "to_the_nearest_spectators_Å": ["O11–H(l) 2.32", "O13–H(l) 2.53"], "structure_Å": "Rh1 0.00 0.00 2.03; C2 1.29 -0.58 3.66; H3 2.29 -0.50 3.23; H4 1.07 -1.51 4.18; C5 0.57 0.60 3.98; H6 -0.25 0.59 4.70; C7 0.75 1.70 3.10; H8 1.73 1.90 2.65; H9 0.08 2.56 3.16; C10 -1.81 0.88 1.95; O11 -2.53 1.18 2.84; C12 -1.56 -2.31 1.22; O13 -1.57 -2.24 2.43; Rh(s) -0.23 -1.56 -0.13; Rh(s) -1.62 0.82 0.02; Rh(s) 1.12 0.79 -0.18; Rh(s) -1.63 -3.89 -0.11; Rh(s) -2.96 -1.54 -0.13; H(l) -4.57 2.16 2.33; H(l) -3.99 -1.53 2.28"}}, "notes": ["Where a top lies below the reactants or the products, the barrier is only the rise to the higher of those."], "notes_on_the_results": {"doubts": ["Another path has a saddle in rev-vdW-DF2, at +0.20 eV from this top."]}, "run_times": ["a search for a fragment's layers with the learned potential PET-MAD (136 atoms): 3,012 s on 16 vCPUs (AMD EPYC).", "anneals by molecular dynamics, and relaxations with a learned potential, and not DFT (80 atoms): 85 s on one shared H100.", "relaxations with a learned potential, and not DFT (80 atoms): 2 s on one shared H100.", "rev-vdW-DF2 relaxation of a slab in our DFT code, 4 runs (80 atoms): 67 to 110 s each on 16 vCPUs (AMD EPYC).", "rev-vdW-DF2 single point on a slab in our DFT code, with a search for lower electronic states, 3 runs (80 to 93 atoms): 85 to 361 s each on 16 vCPUs (AMD EPYC, Intel Xeon).", "a search for a fragment's poses with the learned potential PET-MAD (77 atoms): 1,433 s on 16 vCPUs (AMD EPYC).", "a search for a step's saddles with the learned potential PET-MAD, 3 runs (77 to 93 atoms): 476 to 2,182 s each on 16 vCPUs (AMD EPYC, Intel Xeon).", "a search for a fragment's poses among spectators with the learned potential PET-MAD (93 atoms): 1,011 s on 16 vCPUs (AMD EPYC).", "rev-vdW-DF2 search for a saddle and its ends in our DFT code, with the learned potential PET-MAD choosing the steps, 3 runs (93 atoms): 284 to 3,389 s each on 16 vCPUs (AMD EPYC, Intel Xeon).", "r²SCAN+rVV10 single point on a slab in our DFT code, with a search for lower electronic states, 2 runs (80 to 93 atoms): 144 to 543 s each on 16 vCPUs (AMD EPYC, Intel Xeon).", "optB88-vdW single point on a slab in our DFT code, with a search for lower electronic states, 2 runs (80 to 93 atoms): 50 to 74 s each on 16 vCPUs (AMD EPYC).", "RPBE single point on a slab in our DFT code, with a search for lower electronic states, 2 runs (80 to 93 atoms): 31 to 64 s each on 16 vCPUs (AMD EPYC).", "rev-vdW-DF2 force constants of an adsorbate by finite differences in our DFT code, 3 runs (93 atoms): 462 to 655 s each on 16 vCPUs (AMD EPYC, Intel Xeon)."]}